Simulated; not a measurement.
{"formula": "La5PtSb2", "space_group": "Pbam", "property": "optical response and colour of a metal", "method": {"name": "r²SCAN+rVV10", "program": "dft", "known_error": "In our tests on 21 metals, its reflectance near 633 nm missed the measured one by 4 percentage points in the median, but by 19 to 28 in copper, TiN and AuAl₂, and in an earlier test by 38 in VN."}, "notes": ["The spectrum is that of independent particles, without local fields or spin–orbit coupling. The free electrons' damping isn't calculated, but taken as 0.1 eV. The transitions between bands are smeared by 0.1 eV, and their lifetimes, which would smooth peaks and dips, are left out.", "A reflectance is a flat surface's at normal incidence, and the colour is that of its mirror reflection in daylight. They and ε are means over polarisations. The film is free-standing and has that mean ε, and the sunlight is AM1.5G. The sphere is far smaller than the wavelength, and a value for a range is a mean over photon energy. The dip is the lowest clear local minimum from 390 to 750 nm, and its place is only rough.", "r²SCAN+rVV10 misplaces the f levels of La, so the transitions from or to them are unreliable.", "The lowest plasmon is taken as the first energy at which ε₁ rises through zero with an ε₂ under 2, or under 5 if that zero is sharp. The strongest peak of energy loss can lie far higher. Over 8 eV ε₁ often grazes zero, so the plasmon can be many eV wide, and another zero could have counted. Its energy hasn't been tested against measurement."], "caution": "The crystal's structure or ground state is in some doubt; see the notes after the results.", "structure": {"cell": {"a": 8.366, "b": 12.817, "c": 4.713}, "sites": [["La", "2a", 0, 0, 0], ["La", "4g", 0.1408, 0.2943, 0], ["La", "4h", 0.1925, 0.5626, 0.5], ["Pt", "2c", 0, 0.5, 0], ["Sb", "4h", 0.078, 0.8265, 0.5]], "relaxed_in": "r²SCAN+rVV10", "starting_structure": "a calculated one from the Alexandria database"}, "values": {"unscreened_plasma_energy_of_free_electrons_eV": 1.72, "least_unscreened_plasma_energy_over_polarisations_eV": 1.35, "polarisation_of_plasmon_and_onset": "along c", "lowest_plasmon_eV": 13.0, "interband_onset_eV": null, "reflectance_percent": {"450 nm": 36, "550 nm": 40, "633 nm": 45, "650 nm": 45}, "permittivity_at_633_nm": {"ε1": -0.33, "ε2": 12}, "dip_in_reflectance": {"wavelength_nm": 430, "reflectance_percent": 36}, "interband_ε2": {"0.5 eV": 83, "0.75 eV": 61, "1 eV": 29, "1.25 eV": 19, "1.5 eV": 14, "2 eV": 11, "3 eV": 9.2, "5 eV": 8.7}, "plasmonic_quality_−ε1/ε2_at_633_nm": 0.03, "colour_CIELAB": {"L*": 70, "a*": 3, "b*": 6, "C*": 7}, "sunlight_absorbed_by_an_opaque_piece_percent": 48, "daylight_through_a_10_nm_film_percent": 41, "width_of_hyperbolic_range_eV": 0.0, "absorption_of_a_small_sphere_in_water_um2_per_um3": {"400 to 700 nm": 20, "700 to 1350 nm": 8.5}, "mean_interband_ε2_from_800_to_2500_nm": 38}, "ground_state": {"method": "r²SCAN+rVV10", "program": "dft", "energy_above_hull_meV_per_atom": 6, "magnetic_order": "none"}, "notes_on_the_results": {"notes": ["The free electrons' plasma energy is 1.72 eV (1.7 along a, 1.4 along b and 2.0 along c). The plasmon is given for light polarised along c, where the crystal conducts best. That polarisation's ε₁ first rises through zero at 0.16 eV, but with an ε₂ of 163 that is too damped to count as a plasmon. The lowest zero that is sharp, or has little loss, is the plasmon at 13.00 eV.", "For light polarised along c, the ε₂ of the transitions between bands is already over 1 at 0.3 eV, the lowest energy that is looked at, so no onset is given. A clear window, in which it stays under 1 just above the plasmon, is looked for only where the plasmon lies under 5 eV.", "At 633 nm, by axis, ε is −1.9 + 11i along a, −2.0 + 14i along b and 3.0 + 9.1i along c. Depending on the polarisation, it reflects 48% along a, 51% along b and 36% along c, a contrast of 15 points.", "The absorption of a small sphere of it in water has no strong, clear peak between 0.5 and 5 eV, but rises to 54 μm² per μm³ by 5 eV. The sphere's plasmon needs ε₁ near −3.5 and a small ε₂.", "From 4.28 eV to 5.30 eV, ε₁ is negative for one polarisation and positive for another, and that is the widest of several such stretches. But to count as hyperbolic it has to be larger in size than ε₂ in both, and no such range is 0.05 eV wide. Within that stretch it comes nearest at 4.77 eV, where ε is −1.2 + 8.4i along a, 1.1 + 8.7i along b and 1.2 + 8.3i along c.", "The remaining notes are on the crystal's structure and ground state.", "The crystal lies 6 meV per atom above another structure of this formula, one built by analogy with a form of La₅RuSb₂, in space group Pnma."]}, "run_times": {"this_property": ["r²SCAN+rVV10 single point with independent-particle optics (16 atoms, 120 k-points, 30-point k-mesh for the optics, 370 bands, k·p interpolation between the k-points): 85 s on 16 vCPUs (AMD EPYC)."]}}